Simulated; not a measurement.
{"formula": "Ba2TiSnO6", "space_group": "Fm-3m", "property": "point defect", "of": {"defect": "Ba vacancy"}, "method": {"name": "DD-RSH-CAM supercell at one k-point, with the atoms held where r²SCAN left them after a search in PBEsol, and corrected for its size", "program": "VASP 6.6.1, with our DFT code for the band gap and the permittivities, and pydefect 0.10.1 for the correction"}, "notes": ["VASP then ran DD-RSH-CAM on four of the defect's structures and on the perfect cell, with the atoms held. Those are the states that were stable in r²SCAN or might become so, and the hybrid hasn't tested any other charge. The valence-band top is the perfect cell's highest level, moved by r²SCAN's step from its k-point to the true top, and the gap of 5.6 eV is DD-RSH-CAM's by our DFT code. These values leave out spin–orbit coupling, which hardly changes the ground state's gap. DD-RSH-CAM's share of exact exchange falls from 100% at short range to 20% at long range, which is the inverse of the crystal's electronic permittivity, and is half way between at 0.3 Å. Where a band edge is made of d levels whose shell isn't full, DD-RSH-CAM's gap can be far too wide: by 1 to 3 eV in the monoxides from MnO to NiO (Liu et al., 2020, J. Phys.: Condens. Matter 32, 015502). In our tests it is 0.7 eV too wide in TiO₂, whose shell is empty, and in LiCoO₂, whose cobalt has no moment, it is 6.5 eV where HSE06 gives 4.2.", "At a charge of 0 or above, the vacancy's holes can bond the anions around it in many ways. So further starting structures brought those anions together, or moved one towards the empty site. The most promising new structures, if any, were also relaxed in r²SCAN, and count where it finds them clearly lower. A still lower one isn't ruled out.", "Only the nearest neighbours are listed, so longer bonds may be left out.", "The remaining notes are on the crystal's structure and ground state.", "In a wide-gap oxide of Ti, V, Nb, Ta, Mo or W, the gap in r²SCAN is typically 0 to 15% below the measured edge of absorption, by our tests."], "caution": "Some of these results are doubtful; see the notes after them.", "structure": {"cell": {"a": 8.124}, "sites": [["Ba", "8c", 0.25, 0.25, 0.25], ["Ti", "4a", 0, 0, 0], ["Sn", "4b", 0.5, 0.5, 0.5], ["O", "24e", 0.2441, 0, 0]], "relaxed_in": "r²SCAN", "starting_structure": "a calculated one from the Alexandria database"}, "values": {"host_band_gap_eV": 5.58, "stable_charges": null, "transition_levels": [{"charges": "+2/-1", "above_valence_band_eV": null, "below_conduction_band_eV": null}, {"charges": "-1/-2", "above_valence_band_eV": 1.47, "below_conduction_band_eV": 4.11}]}, "ground_state": {"method": "r²SCAN", "program": "our DFT code", "energy_above_hull_meV_per_atom": 0, "magnetic_order": "none"}, "notes_on_the_results": {"notes": ["Charges from +2 to −2 were calculated, in a supercell of 60 atoms whose images lie 9.9 Å apart. There, at one mean-value k-point, away from Γ, VASP relaxed 27 defect structures with PBEsol, and then, with r²SCAN, the best at each charge that the defect held. A relaxation stops, often at its first step in the second functional, once it is predicted to gain under 4 meV more in the first or 8 meV in the second, and that gain is counted. One that runs out of steps may have up to 50 meV left. The size correction (after Kumagai and Oba) uses a static permittivity of 30.", "As the Fermi level rises through the gap, the defect's charge seems to go from +2 to −1, then −2. (+2/−1) isn't settled: at a charge of +1, its electron might trap itself in so polar a crystal, and no distortion that would trap it was calculated. Whatever that state's energy, the charges +2 and 0 cross 1.42 eV above the valence-band top and 4.16 eV below the conduction-band bottom. The charge of −1 may not be stable at all, since the state at a charge of +1 may lie lower. (−1/−2) lies 1.47 eV above the valence-band top and 4.11 eV below the conduction-band bottom.", "Counting from the valence-band top, the study from r²SCAN's energies, in HSE06's gap of 4.5 eV, has (+2/−1) unsettled at 0.52 eV; (−1/−2) at 0.69 eV. That puts (−1/−2) 3.80 eV below HSE06's conduction-band bottom. That study's energy at a charge of −1 isn't plain r²SCAN's, whose self-interaction tends to spread a carrier. The trapped hole's energy is taken from its orbital, as calculated in the same structure without that carrier.", "At a charge of −2, its 12 nearest O (at first 2.87 Å away) move about 0.05 Å outwards. At a charge of −1, with one unpaired electron and 76% of the atoms' spin on one O, its 12 nearest O (at first 2.87 Å away) move about 0.05 Å outwards. At a charge of +2, one O atom nearby moves 1.8 Å towards the site, and then has 2 O at 1.49 Å.", "At a charge of +2, DD-RSH-CAM leaves a force of 1.7 eV/Å, net of any in the perfect cell, on an atom, so that state might gain up to some tenths of an eV by relaxing. With self-interaction taken out, the study in r²SCAN traps a hole 0.69 eV from the valence-band top, at a charge of −1. Methods can differ by half an eV or more on such a carrier, even on one structure.", "These further numbers aren't settled. By DD-RSH-CAM's own states, at +2, 0, −1 and −2, (+2/−1) lies 1.30 eV above the valence-band top.", "The study in r²SCAN has these doubts, which the hybrid hasn't tested. With the Fermi level at the conduction-band bottom, Sn on Ba's site and a distant vacancy of Sn together cost 1.7 eV less, so there this vacancy may turn into such a pair."], "on_the_method": {"known_error": "This sort of defect wasn't checked systematically, but donors' levels deeper than 0.1 eV were 0.4 eV from measured ones on average, and anion vacancies' 0.2 eV."}}, "run_times": {"this_property": ["Our DFT code, r²SCAN DFPT permittivity and Born charges with their ground state (10 atoms, 4×4×4 k-mesh, further k-points of its own for the field's response): 16 s on 4 vCPUs (AMD EPYC).", "Our DFT code, RPA@r²SCAN dielectric matrix at one q-point with its ground state (10 atoms, 4 k-points, 1,203 empty bands, 150 eV screening cutoff): 14 s on 16 vCPUs (Intel Xeon).", "Our DFT code, DD-RSH-CAM single point (10 atoms, 4×4×4 k-mesh): 22 s on 16 vCPUs (Intel Xeon).", "Our DFT code, HSE06 single point (10 atoms, 4×4×4 k-mesh): 8 s on 16 vCPUs (AMD EPYC).", "Our DFT code, r²SCAN single point with band energies (10 atoms, 5×5×5 k-mesh, bands at 4 k-points): 8 s on 4 vCPUs (Intel Xeon).", "Our DFT code, r²SCAN DFPT Γ-point phonons, permittivity and Born charges with their ground state (10 atoms, 4×4×4 k-mesh, further k-points of its own for the field's response): 24 s on 4 vCPUs (AMD EPYC).", "pydefect, finite-size charge corrections, 32 runs: 1 to 4 s each on 4 vCPUs (AMD EPYC), summing to 74 s.", "Its runs, timed or not, include those on the perfect crystal, and the semilocal search for the defect's structures."]}}